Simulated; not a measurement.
{"formula": "RhZnIn2", "space_group": "P6_3/mmc", "property": "relaxed structure and formation energy", "method": {"name": "r²SCAN", "program": "dft", "known_error": "On alloys and other crystals with few anions or none in our tests, it missed measured formation enthalpies by 0.05 eV per atom and volumes by 1.5% on average. Its competing phases and elements may have used any of our builds. Put on one zero, their energies agreed within 0.13 meV per atom in nine of ten, but about one magnetic run in fifty ended in another state."}, "notes": ["A learned potential took the relaxation's first steps, and DFT finished it. No distortion of lower symmetry was looked for, except any that an order of spins or orbitals brings, so the crystal may be unstable against one.", "The hull is built from a list of measured and predicted phases of these elements, in the same method. Most of those were relaxed by a learned potential and then loosely by DFT, which in a few left the potential's cell as it was.", "In our tests the cohesive energies of 22 transition metals missed by 0.4 eV per atom on average, and a compound carries its elements' errors in proportion.", "The states at the Fermi level are averaged over about 0.1 eV.", "The formation energy is relative to fcc Rh, hcp Zn and tetragonal In.", "Our list of phases has no other structure of this formula, so none was compared."], "values": {"formation_energy_eV_per_atom": -0.332, "energy_above_hull_meV_per_atom": 60, "cohesive_energy_eV_per_atom": 3.26, "band_gap_eV": 0.0, "states_at_fermi_level_per_eV_per_atom": 0.21, "unenhanced_sommerfeld_coefficient_mJ_per_K2_per_mol_of_atoms": 0.5, "density_g_per_cm3": 9.04, "volume_Å3_per_atom": 18.28, "magnetic_order": "none", "dimensions_of_bonding": 3, "is_polar": false, "nearest_neighbours_Å": {"Rh–Zn": 2.55, "Rh–In": 2.86}, "neighbours": {"Rh": "3 Zn at 2.55 Å and 8 In (2 at 2.86 and 6 at 2.94 Å)", "Zn": "3 Rh at 2.55 Å and 6 In at 2.94 Å", "In": "4 Rh (1 at 2.86 and 3 at 2.94 Å), 4 In (1 at 2.90 and 3 at 2.92 Å) and 3 Zn at 2.94 Å"}, "lowest_mixture_of_other_formulas": [{"formula": "Rh2ZnIn5", "space_group": "P4_2/m", "share_of_atoms": 0.8, "formation_energy_eV_per_atom": -0.394, "structure_is_by_analogy": true}, {"formula": "RhZn3", "space_group": "I4/mmm", "share_of_atoms": 0.2, "formation_energy_eV_per_atom": -0.386, "structure_is_from": "Alexandria"}], "energy_above_that_mixture_meV_per_atom": 60}, "structure": {"cell": {"a": 4.425, "c": 8.624}, "sites": [["Rh", "2c", "1/3", "2/3", 0.25], ["Zn", "2b", 0, 0, 0.25], ["In", "4f", "1/3", "2/3", 0.5817]], "relaxed_in": "r²SCAN", "before_relaxation": {"source": "a calculated one from the Alexandria database", "space_group": "P6_3/mmc", "cell": {"a": 4.484, "c": 8.682}, "sites": [["Rh", "2c", "1/3", "2/3", 0.25], ["Zn", "2b", 0, 0, 0.25], ["In", "4f", "1/3", "2/3", 0.5808]]}}, "notes_on_the_results": {"notes": ["No lower state came from starting with parallel spins."]}, "run_times": {"relaxation_and_ground_state": ["The learned potential PET-MAD, first guess at the structure, which DFT may not use (8 atoms): 11 s on 4 vCPUs (AMD EPYC).", "r²SCAN single point, 5 runs (8 atoms): from 7 s (256 k-points, light settings) to 12 s (726 k-points) on 4 vCPUs (AMD EPYC), summing to 47 s.", "r²SCAN relaxation (8 atoms, 405 k-points, 4 steps): 18 s on 4 vCPUs (AMD EPYC).", "r²SCAN single point with band energies (8 atoms, 405 k-points, bands at 147 k-points): 19 s on 4 vCPUs (AMD EPYC).", "Together these used 6.3 vCPU-minutes."]}}